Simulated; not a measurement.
{"formula": "BaCoF5", "space_group": "P2_12_12_1", "property": "surface energy and band edges", "of": {"face": "(1 1 0)", "termination": "half a plane of F, with F at 0.17 Å, F at 0.50 Å, 2 F at 0.68 Å and BaCoF2 at 1.14 Å beneath it as cut"}, "method": {"name": "r²SCAN+U (U = 2.3 eV on Co) on a slab, with HSE06 for the band edges that are marked so", "program": "dft", "known_error": "Magnets with a gap are untested, and on ten faces of other crystals ionisation energies were on average 0.8 eV too low in r²SCAN and 0.4 eV off in HSE06, and up to 1.7 and 1.1 too low. No slab in those tests had a U."}, "notes": ["The slab was started in the crystal's magnetic order, and no other was tried at the face.", "The band edges are the crystal's own, and leave out the face's states in the gap.", "The moments are sizes, for each element's outermost atoms, however deep those lie. Each is within a sphere whose radius is about 0.4 of its atom's shortest bond, so a change in that bond at the face changes the value by that alone.", "The cut leaves half of one plane on each side, and a face that ends in a whole plane can have very different values.", "The cut breaks 13.3 Ba–F (2.64 to 3.17 Å) and 1.9 Co–F (1.98 Å) bonds per nm², for the two new faces together.", "The slab is bare and stoichiometric. A learned potential (PET-OMat) chose its cut and starting positions, from which r²SCAN+U relaxed it, with its middle held. A reconstruction may have been missed.", "The remaining notes are on the crystal's structure and ground state.", "In our tests on five chlorides and bromides, the gap in r²SCAN with a U was up to 1.5 eV too narrow. We have tested no fluoride, whose gap may be several eV too narrow.", "r²SCAN+U can choose the wrong magnetic order, or give one to a crystal that really has none."], "caution": "Some of these results are doubtful; see the notes after them.", "values": {"surface_energy_J_per_m2": 0.36, "ionisation_energy_eV": 8.63, "electron_affinity_eV": 5.98, "ionisation_energy_hse06_eV": 9.73, "electron_affinity_hse06_eV": 5.45, "gap_at_face_eV": 2.09, "filled_surface_states_above_valence_top_eV": 0.39, "empty_surface_states_below_conduction_bottom_eV": 0.17, "tensile_surface_stress_averaged_over_directions_N_per_m": 0.3, "outer_atoms_move_out_from_slab_middle_A": {"F": -0.24}, "moment_within_spheres_of_topmost_atoms_μB": {"Co": 3.02}, "their_moment_within_spheres_in_the_crystal_μB": {"Co": 3.09}}, "structure": {"cell": {"a": 4.99, "b": 5.618, "c": 14.033}, "sites": [["Ba", "4a", 0.2191, 0.1483, 0.1605], ["Co", "4a", 0.1854, 0.1373, 0.4156], ["F", "4a", 0.011, 0.8705, 0.0047], ["F", "4a", 0.0348, 0.8942, 0.4847], ["F", "4a", 0.1108, 0.6406, 0.1741], ["F", "4a", 0.1574, 0.0886, 0.8289], ["F", "4a", 0.1816, 0.6118, 0.8437]], "relaxed_in": "r²SCAN+U (U = 2.3 eV on Co)", "starting_structure": "a guess, made by putting other elements into another crystal's structure, and relaxing or resizing it with learned potentials", "slab": {"atoms": 140, "thickness_A": 18.7, "surface_cell": {"a": 7.51, "b": 14.03, "gamma": 90.0}}}, "ground_state": {"method": "r²SCAN+U", "program": "dft", "energy_above_hull_meV_per_atom": 0, "magnetic_order": "antiferromagnetic"}, "notes_on_the_results": {"notes": ["In HSE06 the crystal and the slab may have their open shells in different states, so its band edges are less sure.", "In the slab's middle, the orbitals that have a U started from the crystal's own filling. Near its faces they went on from a thinner slab's, which had started from that too. The free atoms were slightly shaken. Some or all of the outer Co ions ended in another filling than the crystal's. The outer ions' other fillings weren't searched, and one may lie lower.", "The remaining notes are on the crystal's structure and ground state.", "Learned potentials relaxed some other structures of this formula and put them higher, and DFT didn't calculate them, so one may still be lower."]}, "run_times": {"this_property": ["The learned potential PET-OMat, first guess at the structure, which DFT may not use (28 atoms): 9 s on 4 vCPUs (AMD EPYC).", "The learned potential PET-OMat, screening and relaxations of candidate slabs, 4 runs: from 52 s (at most 96 atoms, 1 face) to 7.3 min (at most 200 atoms, 5 faces) on 16 vCPUs, summing to 17 min.", "r²SCAN+U relaxation in a fixed cell, 10 runs (spin-polarised): from 47 s (28 atoms, 12 k-points, cell with vacuum, 7 steps) to 12 min (84 atoms, 6 k-points, cell with vacuum, 12 steps) on 16 vCPUs, summing to 45 min.", "r²SCAN+U single point, 13 runs (spin-polarised): from 25 s (28 atoms, 42 k-points) to 5.0 min (140 atoms, 8 k-points, cell with vacuum) on 16 vCPUs, summing to 20 min.", "r²SCAN+U single point with band energies, 3 runs (spin-polarised, cell with vacuum): from 2.2 min (56 atoms, 20 k-points, bands at 38 k-points) to 12 min (140 atoms, 8 k-points, bands at 22 k-points) on 16 vCPUs (AMD EPYC), summing to 23 min.", "r²SCAN+U single point with band energies (28 atoms, 18 k-points, bands at 1 k-point, spin-polarised): 54 s on 4 vCPUs (Intel Xeon).", "HSE06 single point with band energies (28 atoms, 18 k-points, bands at 2 k-points, spin-polarised): 2.5 min on 16 vCPUs (Intel Xeon).", "HSE06 single point (28 atoms, 9 k-points, spin-polarised, cell with vacuum): 86 min on 16 vCPUs (Intel Xeon).", "HSE06 single point (84 atoms, 2 k-points, spin-polarised, cell with vacuum): 2.1 h on 32 vCPUs (Intel Xeon).", "HSE06 single point, with its SCF unconverged, 3 runs (84 atoms, spin-polarised, cell with vacuum): from 23 min (2 k-points) to 57 min (3 k-points) on 32 vCPUs (Intel Xeon), summing to 1.8 h.", "Together these used 176 vCPU-hours.", "These runs were for 4 cuts of its faces together."]}}